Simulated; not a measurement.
{"formula": "InAs", "space_group": "F-43m", "property": "point defect", "of": {"defect": "Mn on In's site"}, "method": {"name": "DD-RSH-CAM supercell at one k-point, with the atoms relaxed from where r²SCAN+rVV10 left them after a search in PBEsol, and corrected for its size, with r²SCAN+rVV10's changes of energy in a larger supercell of 128 atoms", "program": "VASP 6.6.1, with our DFT code for the band gap and the permittivities, our DFT code for the step to the valence-band top, and pydefect 0.10.1 for the correction", "known_error": "Only four levels of V to Ni in semiconductors were checked, which were 0.5 eV from measured ones on average and up to 1.2; those tests had no larger supercell and no relaxation in the hybrid. This method failed a later check on impurities in Ge, which was that check's only host with a gap under 1 eV. It missed 3 of 7 measured levels, and we allowed at most a fifth. With each missed one put at a band edge, it was off by 30% of the gap on average, and a guess of mid-gap by 38%. That leaves out 23 more, which it hadn't settled or hadn't been run for. This method failed a later check on 3d metals on a host atom's site, though it would have passed without the cases in Ge. It missed 4 of 13 measured levels, and we allowed at most a fifth. With each missed one put at a band edge, it was off by 27% of the gap on average, and a guess of mid-gap by 28%. That leaves out 32 more, which it hadn't settled or hadn't been run for. Of the 8 in hosts other than Ge it missed 1, and was off by 19%, against that guess's 23%. Any check of this hybrid's levels against measurement, here or in the notes, used r²SCAN's step from the supercell's highest filled level to the valence-band top. None was repeated with the hybrid's own step, which is used here. That step is calculated in our DFT code, and is taken to be the same in VASP."}, "notes": ["Those differ slightly, which adds to the error of any difference between the runs, and can by itself fail a check.", "Charges from +4 to −2 were calculated, in a supercell of 54 atoms whose images lie 12.9 Å apart. There, at one mean-value k-point, away from Γ, VASP relaxed 35 defect structures with PBEsol, and then, with r²SCAN+rVV10, the best at each charge that the defect held. A relaxation stops, often at its first step in the second functional, once it is predicted to gain under 4 meV more in the first or 8 meV in the second, and that gain is counted. One that runs out of steps may have up to 50 meV left. The size correction (after Kumagai and Oba) uses a static permittivity of 14.9, from our DFT code's perturbation theory with r²SCAN. That functional gives this crystal a direct gap of only 0.15 eV, so the permittivity is a rough one, from a coarse k-mesh that avoids the points of high symmetry.", "Where Mn has a partly filled d or f shell, its levels are less sure, since its starting structures and spins come from semilocal functionals, and a hybrid too can misplace such a shell.", "Only the nearest neighbours are listed, so longer bonds may be left out."], "caution": "Some of these results are doubtful; see the notes after them.", "structure": {"cell": {"a": 6.082}, "sites": [["In", "4a", 0, 0, 0], ["As", "4c", 0.25, 0.25, 0.25]], "relaxed_in": "r²SCAN+rVV10", "starting_structure": "a measured one from the Crystallography Open Database"}, "values": {"host_band_gap_eV": 0.47, "stable_charges": [0, -1], "further_charges_may_be_stable": true, "transition_levels": [{"charges": "0/-1", "above_valence_band_eV": null, "below_conduction_band_eV": null}]}, "ground_state": {"method": "r²SCAN+rVV10", "program": "our DFT code", "energy_above_hull_meV_per_atom": 0, "magnetic_order": "none"}, "notes_on_the_results": {"notes": ["VASP then relaxed the perfect cell and five of the defect's structures in DD-RSH-CAM, on the same lattice but without dispersion forces. The perfect cell's atoms hardly moved. The valence-band top is the perfect cell's highest level, moved by DD-RSH-CAM's own step from its k-point to the true top, and the gap of 0.5 eV is DD-RSH-CAM's by our DFT code. The step from the perfect cell's highest filled level to the valence-band top is 0.14 eV, by two DD-RSH-CAM runs in our DFT code on r²SCAN+rVV10's structures: the perfect supercell at its one k-point, and the crystal's own cell on a k-mesh. Having only one k-point shifts that level, usually downwards through the exact exchange, and counting the step from it cancels that error. DD-RSH-CAM's share of exact exchange falls from 100% at short range to 7% at long range, which is the inverse of the crystal's electronic permittivity, and is half way between at 0.4 Å.", "With r²SCAN+rVV10, VASP also relaxed the states that are stable or nearly so in a larger supercell, of 128 atoms whose images lie 17.2 Å apart, and corrected them likewise. That changed their energies by −0.04 eV at +1, +0.07 eV at 0 and 0.00 eV at −1. DD-RSH-CAM wasn't run in that cell, and its energies at those charges are given the same changes.", "As the Fermi level rises through the gap, the defect's charge goes from 0 to −1. (0/−1) isn't settled: at a charge of 0, a further hole may well be held like the one before it, but this method can't show by how much. It isn't known whether the defect can turn positive.", "Counting from the valence-band top, the study from r²SCAN+rVV10's energies, in HSE06's gap of 0.4 eV, has (0/−1) at 0.16 eV. That puts (0/−1) 0.27 eV below HSE06's conduction-band bottom.", "At a charge of −1, with five unpaired electrons and 96% of the atoms' spin on one Mn, it has 4 As at 2.57 Å, where In had 4 As at 2.63 Å.", "In DD-RSH-CAM some of the charge is in a band at a charge of +4, +1 and 0, so those are left out.", "The defect's own relaxation in DD-RSH-CAM gained 0.07 eV at −1.", "These further numbers aren't settled. A state at a charge of 0 isn't counted, since some of the charge is in a band. If it is counted, then by DD-RSH-CAM's own states, at +4, +1, 0 and −1, (0/−1) lies 0.15 eV above the valence-band top. The energy of so spread a hole depends on the cell. At its one k-point, the perfect crystal's highest filled level lies 0.14 eV below the valence-band top, and the hole gains up to 0.12 eV by exchange with itself.", "The functionals r²SCAN+rVV10, HSE06 and DD-RSH-CAM agree that this defect can turn negative (an acceptor level), and that it is stable at a charge of 0 and −1. A level counts here however deep it is, and needn't dope the crystal. Further charges may be stable in DD-RSH-CAM. No level has a value in two of them. These results aren't independent: each hybrid starts from r²SCAN+rVV10's structures and spins and tries no other charge, and r²SCAN+rVV10 takes HSE06's band edges.", "The remaining notes are on the crystal's structure and ground state.", "In r²SCAN+rVV10, a gap as narrow as this crystal's is often half the real one, or less."]}, "run_times": {"this_property": ["Our DFT code, r²SCAN DFPT permittivity and Born charges with their ground state (2 atoms, 9×9×9 k-mesh, 14×14×14 k-mesh for the density and further k-points of its own for the field's response): 18 s on 4 vCPUs (Intel Xeon).", "Our DFT code, RPA@r²SCAN dielectric matrix at one q-point with its ground state (2 atoms, 2×2×2 k-mesh, 505 empty bands, 150 eV screening cutoff): 3 s on 4 vCPUs (Intel Xeon).", "Our DFT code, DD-RSH-CAM single point (2 atoms, 7×7×7 k-mesh): 9 s on 16 vCPUs (Intel Xeon).", "Our DFT code, DD-RSH-CAM's screened stand-in single point with band energies, 2 runs (2 atoms, 7×7×7 k-mesh): 13 s (bands at 1 k-point) and 17 s (bands at 2 k-points) on 16 vCPUs (Intel Xeon).", "Our DFT code, r²SCAN single point, 2 runs (2 atoms): 2 s (6×6×6 k-mesh) and 6 s (9×9×9 k-mesh) on 4 vCPUs (AMD EPYC 9R45).", "Our DFT code, r²SCAN single point with band energies, 4 runs (2 atoms, 7×7×7 k-mesh): from 3 s (bands at 2 k-points) to 5 s (bands at 4 k-points) on 4 vCPUs, summing to 16 s.", "Our DFT code, HSE06 single point with band energies, 2 runs (2 atoms, 7×7×7 k-mesh): 5 s (bands at 1 k-point) and 17 s (bands at 2 k-points) on 16 vCPUs (AMD EPYC).", "Our DFT code, r²SCAN DFPT permittivity and Born charges with their ground state (2 atoms, 5×5×5 k-mesh): 16 s on 4 vCPUs (Intel Xeon Platinum 8488C).", "Our DFT code, r²SCAN DFPT Γ-point phonons with their ground state (2 atoms, 5×5×5 k-mesh): 31 s on 4 vCPUs (Intel Xeon Platinum 8259CL).", "pydefect, finite-size charge corrections, 42 runs: 2 to 4 s each on 4 vCPUs (AMD EPYC), summing to 1.8 min.", "Our DFT code, DD-RSH-CAM single point of the perfect supercell for the step to the valence-band top (54 atoms, 1 k-point): 42 s on 16 vCPUs (Intel Xeon).", "Our DFT code, DD-RSH-CAM single point with band edges for the step to the valence-band top (2 atoms, 392 k-points): 31 s on 16 vCPUs (Intel Xeon).", "Its runs, timed or not, include those on the perfect crystal, and the semilocal search for the defect's structures."]}}